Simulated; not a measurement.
{"series": "MoF6* + B* → MoF5* + BF*, on the clean faces of conductors", "what_changes": "the face", "about": "These values are gathered from the members' own records, and the series may have further members that aren't given here. A pair of members is compared in the methods that have both. The methods disagree on it if two put it in opposite orders, each by more than any stated margin, and it's otherwise too close to tell if one is within that margin. Signs are counted likewise. A percentage is null where the mean size is within the margin. Agreement between methods doesn't show that they're right.", "quantities": [{"quantity": "the reaction's energy, in eV", "methods_and_checks": ["Plane-wave PAW DFT. rev-vdW-DF2 made the structures and vibrations, from starts that learned potentials proposed, and r²SCAN+rVV10, optB88-vdW and RPBE are single points on those structures. optB88-vdW is close kin to rev-vdW-DF2, so their agreement shows little, and RPBE has no dispersion, so it binds large fragments too weakly. A star marks what is adsorbed. Each fragment is alone in its cell on a clean face, where a film that grows is crowded and rough. Energies are electronic, with no zero-point energy unless they say so. Against 9 binding energies of H, O and small molecules on Ru, Rh and Ir, derived from measurements, the mean absolute error was 0.33 eV (29% of the mean size) in rev-vdW-DF2, 0.49 (43%) in r²SCAN+rVV10, 0.33 (29%) in optB88-vdW and 0.29 (25%) in RPBE. In rev-vdW-DF2, all of them were too strong. RPBE's error is mostly that of NH₃ and two alkanes, which it binds too weakly or not at all. In rev-vdW-DF2, 7 differences between them of over 0.2 eV (0.61 on average) were 25% off, and 100% had the right sign. So rev-vdW-DF2 missed our pass mark (0.2 eV and 25%, with differences under 50% off and 85% right in sign). Trends between faces are barely tested. No measured case had a halogen, a precursor or a large ligand, or was on Mo or a compound. In all 26 whole reactions that were checked against tabulated enthalpies (of metal halides, carbonyls and RuO₄), all four methods put the way from the gaseous precursor to the film too far uphill, by a mean 1.6 to 1.9 eV a molecule (47% to 57% of the mean size). Their spread doesn't show this error, and how it's shared among the steps is unknown."], "members": [{"member": "Mo(110)", "note": "MoF6* is taken as it lands from the gas, with no full bond from its Mo to the slab. A form with one may be much lower, and may be the one in which it lands on another face. ", "rev-vdW-DF2": -2.25, "r²SCAN+rVV10": -2.12, "optB88-vdW": -2.16, "RPBE": -2.17}, {"member": "Mo(111)", "note": "MoF6* is taken as it lands from the gas, with no full bond from its Mo to the slab. A form with one may be much lower, and may be the one in which it lands on another face.", "rev-vdW-DF2": -2.24, "r²SCAN+rVV10": -2.25, "optB88-vdW": -2.06, "RPBE": -1.47}], "agreement": {"margin": 0.05, "all methods but RPBE": {"on_each_member's_sign": {"agree": 2, "disagree": 0}, "on_each_pair's_order": {"agree": 0, "disagree": 1}}, "all methods": {"on_each_member's_sign": {"agree": 2, "disagree": 0}, "on_each_pair's_order": {"agree": 0, "disagree": 1}}, "r²SCAN+rVV10 against rev-vdW-DF2": {"on_each_member's_sign": {"agree": 2, "disagree": 0}, "on_each_pair's_order": {"agree": 0, "disagree": 0, "too_close_to_tell": 1}, "mean_difference": 0.06, "mean_absolute_difference_as_percent_of_the_mean_size": 3.1, "mean_absolute_difference_in_changes_between_members_as_percent_of_their_mean_size": null}, "optB88-vdW against rev-vdW-DF2": {"on_each_member's_sign": {"agree": 2, "disagree": 0}, "on_each_pair's_order": {"agree": 0, "disagree": 0, "too_close_to_tell": 1}, "mean_difference": 0.135, "mean_absolute_difference_as_percent_of_the_mean_size": 6.0, "mean_absolute_difference_in_changes_between_members_as_percent_of_their_mean_size": null}, "RPBE against rev-vdW-DF2": {"on_each_member's_sign": {"agree": 2, "disagree": 0}, "on_each_pair's_order": {"agree": 0, "disagree": 0, "too_close_to_tell": 1}, "mean_difference": 0.425, "mean_absolute_difference_as_percent_of_the_mean_size": 18.9, "mean_absolute_difference_in_changes_between_members_as_percent_of_their_mean_size": null}}}, {"quantity": "the barrier, as the rise from the reactants to the highest of them, the top and the products, in eV", "methods_and_checks": ["Plane-wave PAW DFT. rev-vdW-DF2 made the structures and vibrations, from starts that learned potentials proposed, and r²SCAN+rVV10, optB88-vdW and RPBE are single points on those structures. optB88-vdW is close kin to rev-vdW-DF2, so their agreement shows little, and RPBE has no dispersion, so it binds large fragments too weakly. A star marks what is adsorbed. Each fragment is alone in its cell on a clean face, where a film that grows is crowded and rough. Energies are electronic, with no zero-point energy unless they say so. Against 15 barriers of small molecules on Ru, Rh, Ir and NiAl, derived from measurements (three are those of functionals that match molecular beams, one of them RPBE), the mean absolute error was 0.41 eV (46% of the mean size) in rev-vdW-DF2, 0.50 (55%) in r²SCAN+rVV10, 0.35 (39%) in optB88-vdW and 0.16 (18%) in RPBE. On average rev-vdW-DF2 put the 7 from the gas 0.56 eV (77%) too low, the 5 splittings on the surface 0.29 eV (31%) too low and the 3 recombinations 0.28 eV (22%) too high. In rev-vdW-DF2, 29 differences between them of over 0.2 eV (0.87 on average) were 58% off, and 86% had the right sign. So rev-vdW-DF2 missed our pass mark (0.2 eV and 25%, with differences under 50% off and 85% right in sign). RPBE met it. Trends between faces are barely tested. No measured case had a halogen, a precursor or a large ligand, or was on Mo or a silicide. In all 26 whole reactions that were checked against tabulated enthalpies (of metal halides, carbonyls and RuO₄), all four methods put the way from the gaseous precursor to the film too far uphill, by a mean 1.6 to 1.9 eV a molecule (47% to 57% of the mean size). Their spread doesn't show this error, and how it's shared among the steps is unknown."], "members": [{"member": "Mo(110)", "note": "Further bonds part past its top. MoF6* is taken as it lands from the gas, with no full bond from its Mo to the slab. A form with one may be much lower, and may be the one in which it lands on another face. ", "r²SCAN+rVV10": 1.13, "optB88-vdW": 0.89, "RPBE": 0.62}, {"member": "Mo(111)", "note": "On the lowest proposed path DFT couldn't converge this step's saddle, so the barrier is only an estimate, which may be too high or too low. MoF6* is taken as it lands from the gas, with no full bond from its Mo to the slab. A form with one may be much lower, and may be the one in which it lands on another face. ", "rev-vdW-DF2": 0.39, "r²SCAN+rVV10": 0.46, "optB88-vdW": 0.42, "RPBE": 0.6}]}]}